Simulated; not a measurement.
{"formula": "NaFe3(PO4)3", "space_group": "C2/c", "property": "band gap", "method": {"name": "HSE06, without phonons or spin–orbit coupling", "program": "dft", "known_error": "In our tests on 44 magnetic insulators of 3d metals, HSE06 missed the measured gap, mostly an edge of absorption, by 0.7 eV on average, and was usually too wide."}, "notes": ["Whether the gap is direct is judged in the zone of the magnetic cell, which is twice as large as the crystal's primitive cell and folds its bands.", "The remaining notes are on the crystal's structure and ground state.", "r²SCAN+U can choose the wrong magnetic order, or give one to a crystal that really has none."], "structure": {"cell": {"a": 11.592, "b": 12.354, "c": 6.477, "beta": 113.94}, "sites": [["Na", "4e", 0, 0.0008, 0.25], ["Fe", "4e", 0, 0.7152, 0.25], ["Fe", "8f", 0.2156, 0.1621, 0.6182], ["P", "4e", 0, 0.3125, 0.25], ["P", "8f", 0.2258, 0.1115, 0.1103], ["O", "8f", 0.0379, 0.2385, 0.4675], ["O", "8f", 0.1109, 0.3813, 0.2667], ["O", "8f", 0.1355, 0.3902, 0.851], ["O", "8f", 0.165, 0.0002, 0.1008], ["O", "8f", 0.1464, 0.1662, 0.8766], ["O", "8f", 0.2112, 0.1788, 0.2989]], "relaxed_in": "r²SCAN+U (U = 2.5 eV on Fe)", "starting_structure": "a measured one from the Crystallography Open Database"}, "values": {"band_gap_eV": 1.23, "gap_type": "direct", "least_direct_gap_eV": 1.23, "sizes_of_the_largest_moments_within_atomic_spheres_μB": {"Fe": 4.04}}, "ground_state": {"method": "r²SCAN+U", "program": "dft", "energy_above_hull_meV_per_atom": 36, "band_gap_eV": 0.62, "magnetic_order": "antiferromagnetic"}, "notes_on_the_results": {"notes": ["The remaining notes are on the crystal's structure and ground state.", "An atom of Fe has a shortest bond of 1.94 Å, against 2.12 in the starting structure."]}, "run_times": {"this_property": ["HSE06 single point with band energies (76 atoms, 6 k-points, bands at 6 k-points, spin-polarised): 2.6 min on 32 vCPUs (Intel Xeon)."]}}